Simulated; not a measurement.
{"formula": "GeSe2", "space_group": "I-42d", "property": "a dopant's or impurity's charge states, levels and formation energy", "of": {"defect": "Cd on Ge's site"}, "series": ["Guests on Ge's site in GeSe2 (I-42d)", "Cd on Ge's site in different crystals"], "results": {"r²SCAN+rVV10": {"method": {"name": "r²SCAN+rVV10 supercell at one k-point, searched from several starting structures in PBEsol, corrected for its size, and set against HSE06's band edges, with the energies of the states that are stable or nearly so from a larger supercell of 96 atoms", "program": "VASP 6.6.1 for the supercells and the alignment of the band edges, and our DFT code for the host's permittivities, gap in HSE06 and competing phases, with our own scripts for the search, the relaxations and the size correction", "known_error": "As it's run here, against 16 measured levels of s and p elements on a site (12 in Si or Ge), this method was 0.09 eV off on average, or 7% of the gap (34% at worst), where guessing mid-gap is 31% off. That passed our mark. It gave no value for 2 more. The tests of the method as it's run here weren't blind: the calculation, and our rules for which values count, were refined after results on those cases had been seen, though nothing was fitted to them. Localised holes have come out as much as 0.8 eV too deep, which for Zn in Ga₂O₃ was 108% of the measured depth. Formation energies were checked only for 8 interstitial 3d metals in Si, and were 0.43 eV (16%) from measured ones on average, and mostly too low.", "formation_energies": "They are VASP's, all lowered by 0.04 eV, which is our DFT code's difference from it on single points at a charge of −2, each with its own elements. That is because VASP's PAW files here are lighter."}, "values": {"host_band_gap_in_HSE06_eV": 2.38, "stable_charges": [0, -1, -2], "further_charges_may_be_stable": true, "transition_levels": [{"charges": "0/-1", "rests_on": "the carrier's orbital in the distorted cell without it, which avoids self-interaction", "above_valence_band_eV": 0.95, "below_conduction_band_eV": 1.43}, {"charges": "-1/-2", "rests_on": "the carrier's orbital in the distorted cell without it, which avoids self-interaction", "above_valence_band_eV": 1.02, "below_conduction_band_eV": 1.36}], "formation_energy_with_fermi_level_at_valence_band_top_eV": {"0": 1.66, "-1": 2.6, "-2": 3.62}, "formation_energy_with_fermi_level_in_mid_gap_eV": 1.25, "growth_for_these_energies": {"favours_the_defect": "most", "chemical_potentials_from_elements_at_0_K_eV": {"Cd": -1.48, "Ge": -0.9}, "in_equilibrium_with": ["elemental Se", "solid Cd₂GeSe₄ (structure by analogy)"]}, "unpaired_electrons": {"0": 0, "-1": 1, "-2": 0}}, "bader_charges": {"method": "Bader's partition of r²SCAN+rVV10's density in our DFT code, on VASP's structures and spins, in units of e. They are usually much smaller than formal charges.", "by_the_cell's_charge": {"0": {"guest": 0.79, "atom_that_it_replaces": 1.01, "nearest_neighbours": [{"element": "Se", "count": 4, "mean_charge": -0.5, "in_the_perfect_crystal": -0.5}]}, "−2": {"guest": 0.75, "atom_that_it_replaces": 1.01, "nearest_neighbours": [{"element": "Se", "count": 4, "mean_charge": -0.64, "in_the_perfect_crystal": -0.5}]}}}, "second_code": {"method": "Our DFT code repeated the stable states in r²SCAN+rVV10 as single points on VASP's structures and spins, with its own PAW files and its own energies of the elements. It then searched each for a lower electronic state, with the spin free and the atoms held. The structures, the band edges, any change in a larger supercell and any hydrogen-like estimate are taken from the first calculation, so those aren't checked. For a localised carrier only the closed shell at its structure was repeated, since its energy is taken from that.", "levels_above_valence_band": {"(0/−1)": {"VASP_eV": 0.95, "dft_eV": 0.97, "difference_as_percent_of_the_gap": 1.1}, "(−1/−2)": {"VASP_eV": 1.02, "dft_eV": 1.0, "difference_as_percent_of_the_gap": -0.6}}, "formation_energy_from_the_elements_in_mid_gap": {"VASP_eV": 0.71, "dft_eV": 0.67}, "search_by_charge": {"0": "It found no state more than 0.05 eV lower.", "−2": "It found no state more than 0.05 eV lower."}}}, "HSE06": {"method": {"name": "HSE06 supercell at one k-point, with the atoms relaxed from where r²SCAN+rVV10 left them after a search in PBEsol, and corrected for its size, with r²SCAN+rVV10's changes of energy in a larger supercell of 96 atoms", "program": "Our DFT code, after the semilocal runs in VASP 6.6.1, with our own scripts for the search, the relaxations and the size correction", "known_error": "As it's run here, against 18 measured levels of s and p elements on a site (13 in Si or Ge), this method was 0.08 eV off on average, or 9% of the gap (36% at worst), and mostly too high, where guessing mid-gap is 32% off. That passed our mark. The tests of the method as it's run here weren't blind: the calculation, and our rules for which values count, were refined after results on those cases had been seen, though nothing was fitted to them. It usually binds a localised hole less deeply than the study in r²SCAN does."}, "values": {"host_band_gap_eV": 2.45, "stable_charges": [0, -2], "further_charges_may_be_stable": true, "transition_levels": [{"charges": "0/-2", "above_valence_band_eV": 1.13, "below_conduction_band_eV": 1.31}]}}, "DD-RSH-CAM": {"method": {"name": "DD-RSH-CAM supercell at one k-point, with the atoms relaxed from where r²SCAN+rVV10 left them after a search in PBEsol, and corrected for its size, with r²SCAN+rVV10's changes of energy in a larger supercell of 96 atoms", "program": "Our DFT code, after the semilocal runs in VASP 6.6.1, with our own scripts for the search, the relaxations and the size correction", "known_error": "As it's run here, against 16 measured levels of s and p elements on a site (13 in Si or Ge), this method was 0.10 eV off on average, or 10% of the gap (42% at worst), and mostly too high, where guessing mid-gap is 31% off. That passed our mark. It gave no value for 2 more. The tests of the method as it's run here weren't blind: the calculation, and our rules for which values count, were refined after results on those cases had been seen, though nothing was fitted to them. Localised holes have come out over 1 eV too deep, which for Li in MgO is over 150% of the measured depth."}, "values": {"host_band_gap_eV": 2.85, "stable_charges": [0, -2], "further_charges_may_be_stable": true, "transition_levels": [{"charges": "0/-2", "above_valence_band_eV": 1.33, "below_conduction_band_eV": 1.52}]}}}, "formation_energy_from_the_elements_in_mid_gap": {"about": "The guest comes from its element at 0 K, and any atom that it replaces returns to its own, so no compound limits their chemical potentials. The Fermi level is in the middle of HSE06's gap, and each method has its own lowest charge there. The elements have r²SCAN's structures and magnetic orders in each method, but for weak moments and moves worth under 0.05 eV, and any change that r²SCAN found in a larger supercell is added in each. Unless it's noted otherwise, the r²SCAN and rev-vdW-DF2 values are VASP's, shifted by our DFT code's difference from it on single points in r²SCAN. The HSE06 value comes from the same code and supercells as its levels, with no dispersion forces. The rev-vdW-DF2 value comes from single points in VASP on r²SCAN's structures and spins, at each charge within 0.5 eV of the lowest in r²SCAN. HSE06's and rev-vdW-DF2's formation energies haven't been checked against measurements. The charge in mid-gap is −2 in r²SCAN+rVV10, −2 in HSE06, −1 in rev-vdW-DF2.", "r²SCAN+rVV10": {"program": "VASP, shifted towards our DFT code", "charge": -2, "energy_eV": 0.67}, "HSE06": {"program": "our DFT code", "charge": -2, "energy_eV": 0.87, "by_charge_with_fermi_level_at_valence_band_top_eV": {"0": 1.06, "−2": 3.32}}, "rev-vdW-DF2": {"program": "VASP, shifted towards our DFT code", "charge": -1, "energy_eV": 0.85}, "agreement": {"on_the_sign": "they agree", "spread_eV": 0.2, "spread_as_percent_of_the_mean_size": 25}}, "explaining_quantities": {"about": "These are for the first supercell, and the charges that came out stable, except those whose energy is only an estimate. Each functional relaxes from the last one's structure, and stops once it's predicted to gain under 8 meV more (16 in r²SCAN, after its first step), so distances may be a few hundredths of an Å off its own minimum, or still the last one's. One k-point can split bonds that should be equal, by as much as 6% for a soft centre in a narrow gap, and so a splitting of that size doesn't show a real distortion. A guest's move off its site may be false too. Orbitals are Kohn–Sham ones at the supercell's one k-point, which misses the band edges, and count from that functional's own valence-band top with no correction for the cell's charge, so they aren't transition levels. The nearest atoms needn't all be bonded.", "host_band_edges_on_r²SCAN+rVV10's_structure_with_the_mean_potentials_aligned": {"r²SCAN+rVV10": {"valence_band_top_eV": 0.0, "conduction_band_bottom_eV": 1.8}, "HSE06": {"valence_band_top_eV": -0.28, "conduction_band_bottom_eV": 2.09}}, "host_static_permittivity_in_r²SCAN_principal_values": [9.4, 9.4, 10.5], "r²SCAN+rVV10": {"moments_and_shares": "within VASP's atomic spheres", "nearest_atoms_of_the_replaced_atom_Å": {"Se": [2.37, 2.37, 2.37, 2.37]}, "by_charge": {"0": {"nearest_atoms_Å": {"Se": [2.51, 2.52, 2.95, 2.99, 3.09, 3.1]}, "guest_off_its_site_Å": 1.69, "largest_move_of_a_host_atom_Å": 0.84, "the_cell's_moment_μB": 0, "highest_filled_orbital": {"eV": 0.11, "percent_on_the_guest": 1}, "lowest_empty_orbital": {"eV": 1.83, "percent_on_the_guest": 0}}, "-1": {"nearest_atoms_Å": {"Se": [2.59, 2.59, 2.63, 2.67]}, "guest_off_its_site_Å": 0.11, "largest_move_of_a_host_atom_Å": 0.39, "percent_of_the_trapped_carrier_on_the_guest": 3}, "-2": {"nearest_atoms_Å": {"Se": [2.63, 2.63, 2.63, 2.63]}, "guest_off_its_site_Å": 0.03, "largest_move_of_a_host_atom_Å": 0.31, "the_cell's_moment_μB": 0, "highest_filled_orbital": {"eV": 0.3, "percent_on_the_guest": 5}, "lowest_empty_orbital": {"eV": 2.14, "percent_on_the_guest": 0}}}}, "HSE06": {"moments_and_shares": "Hirshfeld's and Voronoi's, in our DFT code", "nearest_atoms_of_the_replaced_atom_Å": {"Se": [2.36, 2.36, 2.36, 2.36]}, "by_charge": {"0": {"nearest_atoms_Å": {"Se": [2.48, 2.49, 2.97, 2.98, 3.08]}, "guest_off_its_site_Å": 1.66, "largest_move_of_a_host_atom_Å": 0.85, "the_cell's_moment_μB": 0, "highest_filled_orbital": {"eV": 0.07, "percent_on_the_guest": 1}, "lowest_empty_orbital": {"eV": 2.58, "percent_on_the_guest": 1}}, "-2": {"nearest_atoms_Å": {"Se": [2.61, 2.61, 2.61, 2.61]}, "guest_off_its_site_Å": 0.03, "largest_move_of_a_host_atom_Å": 0.29, "the_cell's_moment_μB": 0, "highest_filled_orbital": {"eV": 0.3, "percent_on_the_guest": 4}, "lowest_empty_orbital": {"eV": 2.82, "percent_on_the_guest": 0}}}}, "DD-RSH-CAM": {"moments_and_shares": "Hirshfeld's and Voronoi's, in our DFT code", "nearest_atoms_of_the_replaced_atom_Å": {"Se": [2.36, 2.36, 2.36, 2.36]}, "by_charge": {"0": {"nearest_atoms_Å": {"Se": [2.49, 2.5, 2.97, 2.98, 3.09]}, "guest_off_its_site_Å": 1.66, "largest_move_of_a_host_atom_Å": 0.86, "the_cell's_moment_μB": 0, "highest_filled_orbital": {"eV": 0.09, "percent_on_the_guest": 1}, "lowest_empty_orbital": {"eV": 3.0, "percent_on_the_guest": 1}}, "-2": {"nearest_atoms_Å": {"Se": [2.62, 2.62, 2.62, 2.62]}, "guest_off_its_site_Å": 0.03, "largest_move_of_a_host_atom_Å": 0.3, "the_cell's_moment_μB": 0, "highest_filled_orbital": {"eV": 0.31, "percent_on_the_guest": 4}, "lowest_empty_orbital": {"eV": 3.24, "percent_on_the_guest": 0}}}}}, "structure": {"host": {"relaxed_in": "r²SCAN+rVV10", "relaxed_by": "our DFT code", "cell": {"a": 5.793, "c": 9.642}, "sites": [["Ge", "4a", 0, 0, 0], ["Se", "8d", 0.2477, 0.25, 0.125]], "starting_structure": "a calculated one from the Materials Project"}, "defect_in_r²SCAN+rVV10": {"supercell_vectors_Å": [[-11.586, 0.0, 0.0], [0.0, -11.586, 0.0], [-5.793, -5.793, 9.642]], "the_16_nearest_atoms_from_the_guest_by_charge_Å": {"0": [["Se", -2.03, 1.44, 0.32], ["Se", 1.86, -1.69, 0.24], ["Se", 1.68, 1.19, -2.11], ["Se", 0.82, 0.67, 2.8], ["Se", -0.97, -0.98, 2.77], ["Se", -1.75, -1.52, -2.06], ["Ge", 3.21, -0.22, -0.9], ["Ge", -3.28, -0.09, -0.88], ["Se", 1.4, 4.18, 0.5], ["Se", 4.39, 1.32, 0.46], ["Se", -1.44, 1.32, -4.28], ["Ge", -0.21, 2.51, 4.01], ["Se", 1.33, -1.65, -4.27], ["Se", -4.47, -1.64, 0.47], ["Se", -1.51, -4.51, 0.49], ["Ge", 0.06, -2.81, 3.97]], "-1": [["Se", 1.68, 1.54, 1.23], ["Se", -1.56, 1.61, -1.29], ["Se", 1.6, -1.66, -1.26], ["Se", -1.59, -1.83, 1.13], ["Ge", 0.21, 2.87, 2.36], ["Ge", -2.83, 0.12, -2.46], ["Ge", 2.92, -0.2, -2.43], ["Ge", -0.04, -3.07, 2.39], ["Se", -1.32, 1.43, 3.5], ["Se", 1.46, -1.53, 3.42], ["Se", -1.39, -1.43, -3.59], ["Se", 1.51, 1.36, -3.6], ["Se", -1.32, 4.29, 1.17], ["Se", -4.3, 1.41, 1.15], ["Se", -4.28, -1.41, -1.32], ["Se", 1.54, 4.26, -1.28]], "-2": [["Se", -1.61, 1.64, -1.27], ["Se", 1.65, 1.62, 1.25], ["Se", 1.63, -1.67, -1.21], ["Se", -1.67, -1.61, 1.24], ["Ge", 0.15, 2.89, 2.4], ["Ge", -0.2, -2.91, 2.38], ["Ge", 2.91, -0.2, -2.39], ["Ge", -2.92, 0.16, -2.4], ["Se", 1.45, 1.35, -3.49], ["Se", 1.38, -1.49, 3.49], ["Se", -1.47, -1.42, -3.49], ["Se", -1.4, 1.44, 3.52], ["Se", -1.4, 4.32, 1.25], ["Se", 4.34, 1.34, -1.24], ["Se", -4.34, -1.38, -1.24], ["Se", 1.35, -4.36, 1.24]]}}}, "notes": {"on all the methods": ["Charges from 0 to −2 were calculated, in a supercell of 48 atoms whose images lie 11.6 Å apart. There, at one mean-value k-point, away from Γ, VASP relaxed 34 defect structures with PBEsol, and then, with r²SCAN+rVV10, the best at each charge that the defect held. A relaxation stops, often at its first step in the second functional, once it is predicted to gain under 4 meV more in the first or 8 meV in the second (16 after its first step), and that gain is counted. One that runs out of steps may have up to 50 meV left. The size correction (after Kumagai and Oba) uses a static permittivity of 9.4 to 10.5 by axis. Of the structures in PBEsol, 20 began from random distortions, at charges of 0, −1 and −2. Where PBEsol left other forms near the best there, the lowest few were relaxed in r²SCAN+rVV10 too. Last, two in PBEsol began from the best structure of a nearby charge. That stage found no clearly lower state that is counted.", "At a charge of −1 and −2 at least one starting structure didn't settle, or moved atoms too far out for this cell, and is left out. No run was made at a positive charge, since the search stops where PBEsol shows no level of the defect's own for more holes, so such a state isn't ruled out.", "This Cd has no valence electron left to give once the defect's charge is −2, so at 0 the further holes are on the host's atoms.", "Only the nearest neighbours are listed, so longer bonds may be left out.", "Every value leaves out spin–orbit coupling, which in r²SCAN+rVV10 narrows the host's gap by 0.06 eV (4%).", "The host was relaxed with its symmetry kept. On a coarser k-mesh that both codes took, VASP's gap with the supercell's PAW files differs from our DFT code's in HSE06 by +0.000 eV (+0.0%), and in DD-RSH-CAM by −0.019 eV (−0.7%).", "DD-RSH-CAM's share of exact exchange comes from the electronic permittivity in r²SCAN, and wasn't made self-consistent. Fitted to the screening in the random-phase approximation on r²SCAN's bands, its inverse range is 1.19 Å⁻¹.", "The search can still miss a lower structure. In 91 settled defects of a random sample, twelve further random starting structures at each charge that they held lowered the least energy at some Fermi level by over 0.1 eV in 11, in r²SCAN's first supercell. The median of those falls was 0.4 eV (17% of the gap), and the largest 1.9 eV. Counting unstable charges too, 27 of 424 states fell by over 0.1 eV. This record's values include no such further random structures.", "To scale any error here, 0.1 eV is 4.2% of this crystal's gap in HSE06. The tests and other runs of ours that the methods' notes cite mostly used earlier builds of the programs."], "on r²SCAN+rVV10": ["Aligned by the mean electrostatic potential, HSE06's valence-band top lies 0.28 eV below r²SCAN+rVV10's, and its conduction-band bottom 0.29 eV above r²SCAN+rVV10's, whose gap is 1.80 eV with the supercell's settings. Unless it is said below, a deep level stays put while those edges move, so its depth changes by that edge's shift.", "With r²SCAN+rVV10, VASP also relaxed the states that are stable or nearly so in a larger supercell, of 96 atoms whose images lie 15.1 Å apart, and corrected them likewise. That changed their energies by −0.17 eV at 0, −0.04 eV at −1, −0.01 eV at −1 with the hole trapped and −0.02 eV at −2. The results include those changes, while the structures are the first cell's. Any other charge takes the change of the nearest one that was repeated without a trapped carrier. Counting from the valence-band top, the first cell alone gave (0/−1) unsettled at 0.79 eV; (−1/−2) at 1.03 eV. A still larger cell might move (0/−1) by up to as much again, either way.", "At the level (−1/−2) the hole is localised on a pair of Se that were 3.71 Å apart, though it is at the point of spreading. Its energy is taken from the orbital that it empties, in the distorted cell with that orbital filled, since r²SCAN would spread it out, and moves with the valence-band top from r²SCAN to HSE06.", "At a charge of −2, it has 4 Se at 2.63 Å, where Ge had 4 Se at 2.37 Å. At a charge of 0, it has 4 Se at 2.51 to 2.99 Å, where Ge had 4 Se at 2.37 Å (of which 1 Se is now 3.09 Å away), and lies 1.7 Å off the site, and 2 Se atoms have moved 0.8 Å towards the defect's site, and two Se have formed a bond of 2.43 Å. At a charge of −1 the defect has the localised hole. It is shared by two Se, which close from 3.71 to 3.40 Å and hold 42% and 17% of its orbital.", "The following capture's numbers are only for information, and aren't settled, since the carrier is loosely trapped, and in an earlier test in GaN such a one's emission came out 0.8 eV too low, or 23% of its gap. At a charge of −1 the defect can capture an electron from the conduction-band bottom, which frees 1.36 eV. The atoms then move, by 5.5 amu^½ Å in mass-weighted distance, and give 0.23 eV to phonons, so the emission peaks at 1.13 eV. That relaxation includes its change of −0.08 eV from the first supercell to the larger one in r²SCAN+rVV10. Of the first supercell's 0.31 eV, 0.06 eV is the correction for the cell's size, mostly for the ions' polarisation beyond it. The motion and its forces are only those within the cell. By the forces that set off that motion, the phonons' mean energy is 22 meV, and so the Huang–Rhys factor is 10. That makes the band 0.17 eV wide at half its height in the cold, and 0.26 eV at 300 K. The two states' parabolas cross 1.4 eV up, which is the classical barrier to capture without light. Any error in HSE06's gap passes into these energies.", "With the Fermi level less than 0.56 eV below the conduction-band bottom its energy is below zero, so it would form until it had pushed the Fermi level back.", "In GaN, two holes that spread as far over their neighbours as this one still came out about 0.2 eV too deep, or 6% of its gap, in the larger supercell. The charge −1 is stable by only 0.04 eV, which is within this method's error, so it may not be stable at all.", "The chemical potentials rest on energies at 0 K in r²SCAN+rVV10, by our DFT code, of the elements, the host and any competing phases, each relaxed within its symmetry and searched for lower magnetic states in small cells. Those phases were picked from lists of known and predicted crystals by earlier calculations and learned potentials' estimates, so one may have been missed. Unmeasured cells that seem to be only the host with a little of the guest weren't counted.", "The potentials depend on a compound of which our lists have no measured structure. If it isn't really so stable, the defect would usually cost less."], "on HSE06": ["Our DFT code then relaxed the perfect cell and four of the defect's structures in HSE06, on the same lattice but without dispersion forces. The perfect cell's atoms moved by up to 0.02 Å, which gained 0.05 eV, and the defect's structures were given the same moves beforehand. The valence-band top and the gap of 2.44 eV are HSE06's by our DFT code for the crystal's own cell, whose atoms were relaxed likewise, but on a k-mesh and with its symmetry kept. That widened the gap by 0.07 eV.", "At each structure's end our DFT code searched for a lower electronic state, with the net spin free. The atoms were held in that search, so it can miss a state that is lower only once they have moved. For the states that count it found none more than 0.03 eV lower.", "With r²SCAN+rVV10, VASP also relaxed the states that are stable or nearly so in a larger supercell, of 96 atoms whose images lie 15.1 Å apart, and corrected them likewise. That changed their energies by −0.17 eV at 0, −0.01 eV at −1 and −0.02 eV at −2. HSE06 wasn't run in that cell, and its energies at those charges are given the same changes. A still larger cell might move a level by up to as much again, either way. Any other charge takes the change of the nearest one that was repeated without a trapped carrier. Where its own hole is spread and not trapped, that state takes the change of the one without it.", "As the Fermi level rises through the gap, the defect's charge goes from 0 to −2. (0/−2) lies 1.13 eV above the valence-band top and 1.31 eV below the conduction-band bottom. It takes more than one electron at once (negative U), and there the charge −1 lies 0.23 eV higher. No positive state was found to be stable in the gap.", "Counting from the valence-band top, the study from r²SCAN+rVV10's energies, in HSE06's gap of 2.38 eV on r²SCAN's structure, has (0/−1) at 0.95 eV; (−1/−2) at 1.02 eV. That study's energy at a charge of −1 isn't plain r²SCAN's, whose self-interaction tends to spread a carrier. The trapped hole's energy is taken from its orbital, as calculated in the same structure without that carrier.", "At a charge of −2, it has 4 Se at 2.61 Å, where Ge had 4 Se at 2.36 Å. At a charge of 0, it has 4 Se at 2.48 to 2.98 Å, where Ge had 4 Se at 2.36 Å (of which 1 Se is now 3.08 Å away), and lies 1.7 Å off the site, and 2 Se atoms have moved 0.8 Å towards the defect's site, and two Se have formed a bond of 2.38 Å.", "The defect's own relaxation in HSE06 gained 0.03 eV at 0, 0.02 eV at −1 and 0.02 eV at −2. With self-interaction taken out, the study in r²SCAN traps a hole 1.02 eV from the valence-band top, at a charge of −1. Methods can differ by half an eV or more on such a carrier, even on one structure.", "The following capture's numbers are only for information, and aren't settled, since one of its two states isn't counted as stable. At a charge of −1 the defect can capture a hole from the valence-band top, which frees 1.36 eV. The atoms then move, by 24.6 amu^½ Å in mass-weighted distance, and give 0.99 eV to phonons, so the emission peaks at 0.37 eV. Of that relaxation, 0.05 eV is the correction for the cell's size, mostly for the ions' polarisation beyond it. The motion and its forces are only those within the cell. Any error in HSE06's gap passes into these energies. So this capture's relaxation probably includes a step from one well to another, which one pair of parabolas doesn't describe, and no phonon energy, Huang–Rhys factor, barrier or width is given. This capture is at the level (0/−1), 1.36 eV above the valence-band top and 1.09 eV below the conduction-band bottom. That isn't among the levels above, since the state at a charge of −1 misses being stable by 0.23 eV where it comes nearest. In that state, with one unpaired electron and 44% of the atoms' spin on one Se, it has 4 Se at 2.58 to 2.67 Å, where Ge had 4 Se at 2.36 Å.", "HSE06 often makes so wide a gap too narrow, by a few tenths of an eV or, in the widest, by over 2 eV, so levels may lie further from one edge or both than is given, and one just inside the true gap may be missed."], "on DD-RSH-CAM": ["Our DFT code then relaxed the perfect cell and four of the defect's structures in DD-RSH-CAM, on the same lattice but without dispersion forces. The perfect cell's atoms moved by up to 0.02 Å, which gained 0.07 eV, and the defect's structures were given the same moves beforehand. The valence-band top and the gap of 2.85 eV are DD-RSH-CAM's by our DFT code for the crystal's own cell, whose atoms were relaxed likewise, but on a k-mesh and with its symmetry kept. That widened the gap by 0.09 eV. DD-RSH-CAM's share of exact exchange falls from 100% at short range to 14% at long range, which is the inverse of the crystal's electronic permittivity, and is half way between at 0.4 Å.", "At each structure's end our DFT code searched for a lower electronic state, with the net spin free. The atoms were held in that search, so it can miss a state that is lower only once they have moved. For the states that count it found none more than 0.03 eV lower.", "With r²SCAN+rVV10, VASP also relaxed the states that are stable or nearly so in a larger supercell, of 96 atoms whose images lie 15.1 Å apart, and corrected them likewise. That changed their energies by −0.17 eV at 0, −0.01 eV at −1 and −0.02 eV at −2. DD-RSH-CAM wasn't run in that cell, and its energies at those charges are given the same changes. A still larger cell might move a level by up to as much again, either way. Any other charge takes the change of the nearest one that was repeated without a trapped carrier. Where its own hole is spread and not trapped, that state takes the change of the one without it.", "As the Fermi level rises through the gap, the defect's charge goes from 0 to −2. (0/−2) lies 1.33 eV above the valence-band top and 1.52 eV below the conduction-band bottom. It takes more than one electron at once (negative U), and there the charge −1 lies 0.24 eV higher. No positive state was found to be stable in the gap.", "Counting from the valence-band top, the study from r²SCAN+rVV10's energies, in HSE06's gap of 2.4 eV, has (0/−1) at 0.95 eV; (−1/−2) at 1.02 eV. That puts (0/−1) 1.43 eV and (−1/−2) 1.36 eV below HSE06's conduction-band bottom. That study's energy at a charge of −1 isn't plain r²SCAN's, whose self-interaction tends to spread a carrier. The trapped hole's energy is taken from its orbital, as calculated in the same structure without that carrier.", "At a charge of −2, it has 4 Se at 2.62 Å, where Ge had 4 Se at 2.36 Å. At a charge of 0, it has 4 Se at 2.49 to 2.98 Å, where Ge had 4 Se at 2.36 Å (of which 1 Se is now 3.09 Å away), and lies 1.7 Å off the site, and 2 Se atoms have moved 0.8 to 0.9 Å towards the defect's site, and two Se have formed a bond of 2.37 Å.", "The defect's own relaxation in DD-RSH-CAM gained 0.02 eV at 0, 0.02 eV at −1 and 0.01 eV at −2. With self-interaction taken out, the study in r²SCAN traps a hole 1.02 eV from the valence-band top, at a charge of −1. Methods can differ by half an eV or more on such a carrier, even on one structure.", "The following capture's numbers are only for information, and aren't settled, since one of its two states isn't counted as stable. At a charge of −1 the defect can capture a hole from the valence-band top, which frees 1.57 eV. Its luminescence isn't settled, since a carrier has a wide orbital, which in so small a cell gains too much by exchange with itself, so these numbers are only for information. The atoms then move, by 24.7 amu^½ Å in mass-weighted distance, and give 1.07 eV to phonons, so the emission peaks at 0.50 eV. Of that relaxation, 0.05 eV is the correction for the cell's size, mostly for the ions' polarisation beyond it. The motion and its forces are only those within the cell. Any error in DD-RSH-CAM's gap passes into these energies. So this capture's relaxation probably includes a step from one well to another, which one pair of parabolas doesn't describe, and no phonon energy, Huang–Rhys factor, barrier or width is given. This capture is at the level (0/−1), 1.57 eV above the valence-band top and 1.28 eV below the conduction-band bottom. That isn't among the levels above, since the state at a charge of −1 misses being stable by 0.24 eV where it comes nearest. In that state, with one unpaired electron and 48% of the atoms' spin on one Se, it has 4 Se at 2.60 to 2.70 Å, where Ge had 4 Se at 2.36 Å."]}, "run_times": ["HSE06 single point, with a search for lower states, in our DFT code, 2 runs (48 atoms): 146 to 273 s each on 8 vCPUs (AMD EPYC, Intel Xeon).", "HSE06 relaxation, with a search for lower states, in our DFT code, 6 runs (48 atoms): 101 to 677 s each on 8 vCPUs (AMD EPYC, Intel Xeon).", "HSE06 band edges of the host in our DFT code (6 atoms): 10 s on 16 vCPUs (AMD EPYC).", "HSE06 relaxation of the host's own cell in our DFT code (6 atoms): 11 s on 8 vCPUs (AMD EPYC).", "HSE06 band edges of the host in our DFT code (6 atoms): 81 s on 8 vCPUs (Intel Xeon).", "DD-RSH-CAM single point, with a search for lower states, in our DFT code, 2 runs (48 atoms): 196 to 200 s each on 8 vCPUs (AMD EPYC).", "DD-RSH-CAM relaxation, with a search for lower states, in our DFT code, 6 runs (48 atoms): 168 to 932 s each on 8 vCPUs (AMD EPYC, Intel Xeon).", "DD-RSH-CAM band edges of the host in our DFT code (6 atoms): 13 s on 16 vCPUs (AMD EPYC).", "DD-RSH-CAM relaxation of the host's own cell in our DFT code (6 atoms): 17 s on 8 vCPUs (AMD EPYC).", "DD-RSH-CAM band edges of the host in our DFT code (6 atoms): 32 s on 8 vCPUs (Intel Xeon).", "HSE06 single point of a reference in our DFT code, 2 runs (2 atoms): 16 to 17 s each on 8 vCPUs (AMD EPYC).", "r²SCAN+rVV10 single point, with a search for lower states, in our DFT code, 4 runs (48 atoms): 41 to 76 s each on 8 vCPUs (AMD EPYC, Intel Xeon).", "r²SCAN+rVV10 single point of a reference in our DFT code, 2 runs (2 atoms): 3 to 4 s each on 8 vCPUs (AMD EPYC)."]}